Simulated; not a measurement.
{"formula": "HfO2", "space_group": "P2_1/c", "property": "a calculation that gave no result", "of": {"calculation": "a search for hops in a learned potential", "settings": {"ion": "O", "by": "interstitial"}}, "method": {"name": "a search for hops in a learned potential, for the crystal as relaxed in r²SCAN", "program": "UPET 0.3.1, and the DFT code"}, "notes": ["The remaining notes are on the crystal's structure and ground state.", "The gap in r²SCAN is typically 20 to 30% too narrow, by our tests."], "structure": {"cell": {"a": 5.114, "b": 5.181, "c": 5.296, "beta": 99.49}, "sites": [["Hf", "4e", 0.2238, 0.0419, 0.2919], ["O", "4e", 0.0521, 0.7424, 0.5214], ["O", "4e", 0.4302, 0.1665, 0.6558]], "relaxed_in": "r²SCAN", "starting_structure": "a measured one from the Crystallography Open Database"}, "ground_state": {"method": "r²SCAN", "program": "dft", "energy_above_hull_meV_per_atom": 0, "magnetic_order": "none"}, "notes_on_the_results": {"notes": ["No barrier is given for interstitial O, since the search in the learned potential failed to reach the saddle of a hop that may decide the barrier, and a second search, in PET-OMat, gave no sound path either. So DFT had no sound path to calculate. The search ran in the learned potential PET-MAD, in a supercell of 72 atoms that repeats every 9.5 Å, with the crystal's lattice held. The interstitial and its saddles were then relaxed again in a cell of 288 atoms (14.9 Å), whose energies are given. The potential has no notion of charge. The interstitial can rest in several forms. Form A is at (0.38, 0.43, 0.24), with 3 Hf at 2.18 to 2.39 Å and 1 O at 1.48 Å. Form B, which is 0.77 eV higher, is at (0.77, 0.20, 0.01), with 2 Hf at 2.09 to 2.16 Å and 1 O at 1.45 Å. Energies are counted from the interstitial's lowest form. The interstitial's lowest hops are one from form A to form B, in which 2 atoms move together, by 2.85 and 0.96 Å, with its saddle at 1.43 eV in the smaller cell; one from form B to form B, in which 2 atoms move together, by 2.74 and 2.16 Å, at 1.53 eV in the smaller cell; one from form A to form A, in which 2 atoms move together, by 2.90 and 2.52 Å, at 1.54 eV in the smaller cell; one from form A to form A, in which 2 atoms move together, by 2.56 and 2.35 Å, at 1.77 eV; one from form A to form B, in which 2 atoms move together, by 2.58 and 0.96 Å, at 2.04 eV in the smaller cell. A saddle that is given only for the smaller cell couldn't be followed into the larger. Of 40 candidate hops, 5 were followed to a saddle. As the potential relaxes them, without DFT, the hops that it followed to a saddle cross the crystal in the bc plane at 1.54 eV, which is at best an upper limit. That figure doesn't count as a value. Halfway along, and roughly relaxed by the potential in the smaller cell, one hop whose saddle wasn't reached lies at 0.22 eV. The search broke down there, so that is no result. Every barrier, place, length and energy here, but the perfect crystal's, comes from structures that the learned potential relaxed and DFT didn't. Fixed settings of the search for hops, unless a run says otherwise: BFGS relaxes the defect's forms to 0.015 eV/Å or for 150 steps, whichever comes first. A band starts with 5 to 9 images between its ends, and has springs of 1 eV/Å² and the improved tangent. FIRE moves it to 0.3 eV/Å or for 25 steps, and then, with its top image climbing and looser limits for the others, to 0.04 eV/Å or for 80 steps. A band that passes a resting place is split there. A top image that hasn't settled is then moved on its own, by BFGS. A hop is given up if its ends relax to other places, if over 0.12 eV/Å is left on its top image, or if an atom jumps over 2.2 Å between images. In a larger cell BFGS relaxes each form and saddle to 0.01 eV/Å or for 110 steps, with a saddle kept from moving along its band. Any band still running 120 minutes into the search is stopped, and so is any relaxation at 180 minutes. Within one search, any second potential only recalculates the energies, with no atom moved, and its figures aren't given here.", "In hindsight, the atoms don't move in step in the hops whose moves are 2.74 and 2.16 Å; and 2.90 and 2.52 Å, though they're said to move together. At the top of each path, at least one of them has under a third of the fastest one's pace, for the length of its move."]}, "run_times": {"this_calculation": ["The learned potential PET-MAD, relaxations and nudged elastic bands for an interstitial's hops (73 atoms, at least 5 paths, minima and saddles relaxed again with 289 atoms): 1.7 h on 16 vCPUs (Intel Xeon).", "The learned potential PET-OMat, relaxations and nudged elastic bands for an interstitial's hops (73 atoms, at least 18 paths, minima and saddles relaxed again with 289 atoms): 52 min on 16 vCPUs (AMD EPYC).", "Together these used 41 vCPU-hours."]}}